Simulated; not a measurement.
{"step": "NH2N* → NH2* + N*", "face": "Ir(100)", "about": "Part of a network of reactions for the thermal atomic layer deposition of Ir on itself. The slab was cut from the crystal at rev-vdW-DF2's lattice (a = 3.859 Å), and is 7.7 Å thick, with its lowest 60% of atoms held. In rev-vdW-DF2 its surface energy is 22% above that of the lowest face that was tried, (111). In rev-vdW-DF2's tests of this slab with Cl, CO and an adatom, a finer k-mesh than the energies' moved an energy of adsorption by up to 0.009 eV (0.5%), a wider cell (where the site was the same) by 0.02 eV (0.9%), and more held layers by 0.06 eV (3.3%), where the percentages are of those energies' mean size. This face is as it was cut. A real clean Ir(100) takes on a denser, nearly hexagonal top layer, which many adsorbates undo, and which wasn't calculated.", "method": "Plane-wave PAW DFT in our DFT code. rev-vdW-DF2 made the structures and vibrations, from starts that learned potentials proposed, and r²SCAN+rVV10, optB88-vdW and RPBE are single points on those structures. optB88-vdW is close kin to rev-vdW-DF2, so their agreement shows little, and RPBE has no dispersion, so it binds large fragments too weakly. A star marks what is adsorbed. Each fragment is alone in its cell on a clean face, where a film that grows is crowded and rough. Energies are electronic, with no zero-point energy unless they say so. The slab is Ir80, with its lowest 48 atoms held, in a cell of 1.19 nm² by 22.5 Å, with a dipole correction. Its k-mesh is 2×2 shifted for structures and 3×3 shifted for energies, which are extrapolated from a Gaussian smearing of 0.2 eV. Each energy had a search for lower electronic states. rev-vdW-DF2's also tested for a magnet, and the other methods have spin only where it found one. Wavenumbers are with the slab held still, so by the reduced mass the stretch of a bond to one of its atoms is too low, by up to about half where that atom is much the lighter. Reactants and products are each at their lowest found, and apart, from runs that aren't among those timed here. Atoms count as bonded within 1.22 times the sum of their covalent radii plus 0.1 Å, and hollows of different stacking aren't told apart.", "search": "The learned potential PET-MAD began 18 scans and 40 guesses with the bonds half made, and refined the lowest, which it also tried at 24 other places. Another learned potential climbed from 32 copies of the lowest tops. DFT tried 1 of the lowest paths, and a lower one may exist. Moves between sites and conformers are taken to be faster than the step. One calculator jumped between all these structures, which is the likely cause of any warning on its trajectory's energy.", "known_errors": ["Against 15 barriers of small molecules on Ru, Rh, Ir and NiAl, derived from measurements (three are those of functionals that match molecular beams, one of them RPBE), the mean absolute error was 0.41 eV (46% of the mean size) in rev-vdW-DF2, 0.50 (55%) in r²SCAN+rVV10, 0.35 (39%) in optB88-vdW and 0.16 (18%) in RPBE. On average rev-vdW-DF2 put the 7 from the gas 0.56 eV (77%) too low, the 5 splittings on the surface 0.29 eV (31%) too low and the 3 recombinations 0.28 eV (22%) too high. In rev-vdW-DF2, 29 differences between them of over 0.2 eV (0.87 on average) were 58% off, and 86% had the right sign. So rev-vdW-DF2 missed our pass mark (0.2 eV and 25%, with differences under 50% off and 85% right in sign). RPBE met it. Trends between faces are barely tested. No measured case had a halogen, a precursor or a large ligand, or was on Mo or a silicide.", "A random 162 steps were searched again on PET-MAD alone, about three times as hard and from another seed. In rev-vdW-DF2 its top was over 0.1 eV lower (about 14% of a typical barrier) in 24, and that much higher in 11. Only 10 of the lower ones were converged saddles that lead to the products, and those were at most 0.5 eV lower.", "As a test of the program alone, VASP made r²SCAN+rVV10 single points on the same structures for 1099 steps of smaller fragments without spin. Its barriers differed from our DFT code's by a mean 0.004 eV (0.6% of their mean size), and by at most 0.03."], "outcome": "The top is a saddle that was converged on DFT's forces, with a negative curvature along its mode. DFT relaxations from its two sides gave the structures before and after it. Those could stop at 0.05 eV/Å, so either may be a shelf and no true minimum.", "top_above_the_reactants_eV": {"rev-vdW-DF2": 0.56, "r²SCAN+rVV10": 0.6, "optB88-vdW": 0.53, "RPBE": 0.66, "range": "0.13 eV, 22% of their mean size (0.07 eV without RPBE)"}, "reaction_energy_eV": {"rev-vdW-DF2": -1.18, "r²SCAN+rVV10": -1.31, "optB88-vdW": -1.15, "RPBE": -1.01, "range": "0.30 eV, 26% of their mean size (0.16 eV without RPBE)", "signs": "agree"}, "rates": {"about": "By transition-state theory, at kT/h over the highest in free energy of the top and the two sides, with no tunnelling, diffusion or count of equivalent paths. Where two fragments meet, a constant is per site, and is to be multiplied by both coverages. The adsorbate's atoms vibrate harmonically on a rigid slab, with imaginary modes and those under 50 cm⁻¹ raised to that, which understates the entropy of what is loosely bound.", "°C": [200, 300, 400], "forward": {"rev-vdW-DF2_zero_point_change_to_the_top_eV": -0.05, "rev-vdW-DF2_prefactor_over_the_top_at_300_°C_per_s": "1.3e+12", "log10_rate_constant_per_s": {"rev-vdW-DF2": [6.7, 7.6, 8.3], "r²SCAN+rVV10": [6.2, 7.3, 8.0], "optB88-vdW": [7.0, 7.9, 8.5], "RPBE": [5.6, 6.7, 7.5], "range": [1.4, 1.2, 1.0], "range_without_RPBE": [0.8, 0.6, 0.5]}}, "backward": {"rev-vdW-DF2_zero_point_change_to_the_top_eV": -0.02, "rev-vdW-DF2_prefactor_over_the_top_at_300_°C_per_s": "4.5e+12", "log10_rate_constant_per_s": {"rev-vdW-DF2": [-5.7, -2.5, -0.2], "r²SCAN+rVV10": [-7.5, -4.0, -1.5], "optB88-vdW": [-5.1, -2.0, 0.2], "RPBE": [-5.1, -2.0, 0.2], "range": [2.4, 2.0, 1.7], "range_without_RPBE": [2.4, 2.0, 1.7]}}}, "in_rev-vdW-DF2": {"apart": {"NH2N*": "N to 2 Ir", "NH2*": "N to 2 Ir", "N*": "N to 4 Ir"}, "along_the_path": {"before": {"eV_against_the_top_on_the_structures_mesh": -0.31, "parting_N1–N2_Å": 1.45, "bonded": "N to 2 Ir; N to 1 Ir"}, "top": {"eV_against_the_top_on_the_structures_mesh": 0.0, "parting_N1–N2_Å": 1.9, "bonded": "N to 2 Ir; N to 1 Ir"}, "after": {"eV_against_the_top_on_the_structures_mesh": -1.77, "parting_N1–N2_Å": 2.88, "bonded": "N to 2 Ir (×2)"}}, "at_the_top": {"bonds_to_the_slab_Å": {"N1–Ir(s)": [1.91, 1.93], "N2–Ir(s)": [2.04]}, "own_bonds_Å": {"N2–H3": 1.02, "N2–H4": 1.03}, "bader_charge_e": -0.58, "bader_charges_e": {"N1": -0.57, "N2": -0.8, "H3": 0.4, "H4": 0.39}, "work_function_eV": {"clean": 5.81, "with_it": 5.29}, "d_band_centre_of_the_bonded_atoms_when_clean_eV": -2.02, "largest_move_of_a_slab_atom_Å": 0.19, "wavenumbers_cm-1": "374i 193 263 424 473 512 630 763 824 1471 3316 3434", "structure_Å": "N1 0.00 0.00 1.39; N2 -0.60 -1.73 1.91; H3 -1.31 -1.42 2.58; H4 0.16 -2.22 2.40; Ir(s) -1.36 0.40 0.11; Ir(s) 1.47 0.27 0.17; Ir(s) -1.27 -2.43 0.11"}}, "run_times": ["a search for a fragment's poses with the learned potential PET-MAD (84 atoms): 223 s on 16 vCPUs (Intel Xeon).", "a search for a step's saddles with the learned potential PET-MAD (84 atoms): 1,123 s on 16 vCPUs (AMD EPYC).", "rev-vdW-DF2 search for a saddle and its ends in our DFT code, with the learned potential PET-MAD choosing the steps (84 atoms): 1,745 s on 16 vCPUs (Intel Xeon).", "rev-vdW-DF2 relaxation of a slab in our DFT code (80 atoms): 58 s on 16 vCPUs (Intel Xeon).", "rev-vdW-DF2 single point on a slab in our DFT code, with a search for lower electronic states, 3 runs (80 to 84 atoms): 42 to 599 s each on 16 vCPUs (AMD EPYC).", "r²SCAN+rVV10 single point on a slab in our DFT code, with a search for lower electronic states, 2 runs (80 to 84 atoms): 184 to 389 s each on 16 vCPUs (AMD EPYC, Intel Xeon).", "optB88-vdW single point on a slab in our DFT code, with a search for lower electronic states, 2 runs (80 to 84 atoms): 63 to 99 s each on 16 vCPUs (AMD EPYC, Intel Xeon).", "RPBE single point on a slab in our DFT code, with a search for lower electronic states, 2 runs (80 to 84 atoms): 40 to 84 s each on 16 vCPUs (AMD EPYC, Intel Xeon).", "searches for saddles and their ends with a learned potential, and not DFT (84 atoms): 20 s on one shared H100.", "rev-vdW-DF2 force constants of an adsorbate by finite differences in our DFT code (84 atoms): 803 s on 16 vCPUs (Intel Xeon)."]}